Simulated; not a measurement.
{"formula": "CeAuCd", "space_group": "P-62m", "property": "surface energy and work function", "of": {"face": "(0 0 0 1)", "terminations": ["Ce3Au, with Au2Cd3 at 2.04 Å beneath it as cut", "Au2Cd3, with Ce3Au at 2.04 Å beneath it as cut"]}, "method": {"name": "r²SCAN on a slab", "program": "dft"}, "notes": ["The cut breaks 16.6 Ce–Cd (3.36 to 3.48 Å), 11.1 Ce–Au (3.15 Å) and 5.5 Au–Cd (2.86 Å) bonds per nm², for the two new faces together.", "The slab's two sides differ, so its energy and stress are their means, and any pair of numbers is in the order of the terminations.", "The slab is bare and stoichiometric. A learned potential (PET-OMat) chose its cut and starting positions, from which r²SCAN relaxed it, with its middle held.", "The values leave out spin–orbit coupling.", "The remaining notes are on the crystal's structure and ground state.", "r²SCAN leaves the 4f electron of trivalent Ce at the Fermi level, which can make an insulator a metal. A partly filled 4f shell has several states in r²SCAN, and a calculation can end in one that is up to 0.1 eV per atom above the lowest.", "r²SCAN can give a metal moments that are too large, or that the real one lacks, and can choose the wrong order."], "caution": "Some of these results are doubtful; see the notes after them.", "structure": {"cell": {"a": 7.917, "c": 4.074}, "sites": [["Ce", "3f", 0.4085, 0, 0], ["Au", "1a", 0, 0, 0], ["Au", "2d", "1/3", "2/3", 0.5], ["Cd", "3g", 0.7467, 0, 0.5]], "relaxed_in": "r²SCAN", "starting_structure": "a measured one from the Crystallography Open Database", "slab": {"atoms": 27, "thickness_A": 12.2, "surface_cell": {"a": 7.92, "b": 7.92, "gamma": 120.0}}}, "values": {"mean_surface_energy_J_per_m2": null, "work_function_eV": null}, "ground_state": {"method": "r²SCAN", "program": "dft", "energy_above_hull_meV_per_atom": 0, "magnetic_order": "ferromagnetic", "kind_of_order_is_decided_in_this_method": false}, "notes_on_the_results": {"notes": ["Those differ slightly, which adds to the error of any difference between the runs, and can by itself fail a check.", "The slab, or the cell that it's set against, may not have kept the crystal's state of spins and orbitals. So its figures are unreliable, and none is given as a value.", "The remaining notes are on the crystal's structure and ground state.", "Learned potentials relaxed some other structures of this formula and put them higher, and DFT didn't calculate them, so one may still be lower.", "The magnetic order is undecided, since the lowest states are too close to rank with confidence.", "Spin–orbit coupling takes the ground state's density of states at the Fermi level from 0.85 to 1.56 per eV per atom. So large a change may come from a sharp peak, and is then unreliable."], "on_the_method": {"known_error": "None applies, since it gives no value."}}, "run_times": {"this_property": ["The learned potential PET-OMat, first guess at the structure, which DFT may not use (9 atoms): 13 s on 4 vCPUs (AMD EPYC).", "The learned potential PET-OMat, screening and relaxations of candidate slabs, 3 runs (at most 96 atoms): from 27 s (1 face) to 4.4 min (10 faces) on 16 vCPUs, summing to 5.7 min.", "r²SCAN relaxation in a fixed cell (27 atoms, 25 k-points, spin-polarised, cell with vacuum, 16 steps): 16 min on 16 vCPUs (AMD EPYC).", "r²SCAN single point (27 atoms, 49 k-points, spin-polarised, cell with vacuum): 13 min on 16 vCPUs (Intel Xeon).", "r²SCAN single point, with its SCF unconverged, 2 runs (spin-polarised): 14 min (27 atoms, 49 k-points, cell with vacuum) and 19 min (9 atoms, 931 k-points) on 16 vCPUs (AMD EPYC).", "r²SCAN single point (9 atoms, 931 k-points, spin-polarised): 23 min on 32 vCPUs (AMD EPYC).", "r²SCAN single point, 2 runs (spin-polarised): 5.6 min (9 atoms, 784 k-points) and 78 min (27 atoms, 49 k-points, cell with vacuum) on 16 vCPUs (AMD EPYC).", "r²SCAN relaxation in a fixed cell, with its SCF unconverged, 3 runs (25 k-points, spin-polarised, cell with vacuum): from 5.6 min (27 atoms) to 1.9 h (36 atoms) on 16 vCPUs (AMD EPYC), summing to 2.6 h.", "r²SCAN relaxation in a fixed cell, out of memory (36 atoms, 25 k-points, spin-polarised, cell with vacuum): 3 s on 32 vCPUs (AMD EPYC).", "r²SCAN relaxation in a fixed cell (27 atoms, 25 k-points, spin-polarised, cell with vacuum, 12 steps): 3.3 h on 16 vCPUs (AMD EPYC).", "Together these used 148 vCPU-hours.", "These runs were for 3 cuts of its faces together."]}}